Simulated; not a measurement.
{"formula": "FeWO4", "space_group": "P2/c", "property": "relaxed structure and ground state", "method": {"name": "PBE", "program": "VASP 6.6.1", "in_general": "The crystal is relaxed with density functional theory in VASP, a plane-wave PAW code, using PBE, a GGA functional, with spin. DFT starts from a learned potential's guess (PET-MAD or PET-OMat) where that lies near the starting structure, and from the starting structure too where the guess goes far. A few collinear magnetic orders are tried wherever a moment survives, and the relaxation keeps the starting symmetry unless such an order lowers it. All this is at 0 K, for perfectly ordered crystals, without zero-point energy, spin–orbit coupling, a Hubbard U or long-range dispersion forces. VASP gives the energies, forces and stresses, and our own optimiser moves the atoms and the cell, with the stress corrected for the finite cutoff.", "caveats": ["The ground state's runs didn't search the filling of the open d or f shell, so a state of lower energy, perhaps with a gap, may have been missed."]}, "values": {"volume_Å3_per_atom": 11.24, "density_g_per_cm3": 7.48, "formation_energy_eV_per_atom": -1.768, "band_gap_eV": 0.08, "least_direct_gap_eV": 0.08, "magnetic_order": "antiferromagnetic", "net_spin_moment_μB_per_formula_unit": 0.0, "largest_atomic_spin_moment_μB": 3.32}, "structure": {"cell": {"a": 4.724, "b": 5.735, "c": 4.978, "beta": 89.3}, "sites": [["Fe", "2e", 0, 0.1501, 0.25], ["W", "2f", 0.5, 0.6739, 0.25], ["O", "4g", 0.2441, 0.1285, 0.6019], ["O", "4g", 0.2821, 0.3876, 0.0727]], "relaxed_in": "PBE", "starting_structure": "a measured one from the Crystallography Open Database", "before_relaxation": {"space_group": "P2/c", "cell": {"a": 4.73, "b": 5.703, "c": 4.952, "beta": 90}, "sites": [["Fe", "2e", 0, 0.1744, 0.25], ["W", "2f", 0.5, 0.6799, 0.25], ["O", "4g", 0.2462, 0.1256, 0.6096], ["O", "4g", 0.2841, 0.395, 0.066]]}}, "measured": ["Measured at an unlisted temperature: a = 4.730 Å, b = 5.703 Å, c = 4.952 Å and β = 90.00° (Zeitschrift für Kristallographie 124, 192, 1967; COD 9008124). The relaxed volume is 0.9% larger. In the measured cell, the relaxed fractional coordinates put every atom within 0.14 Å of its measured place."], "notes_on_the_results": {"notes": ["Relaxed FeWO₄: space group P2/c, 12 atoms in the primitive cell, 11.24 Å³ per atom, 7.48 g/cm³", "Neighbours: Fe has 6 O (2 at 2.09, 2 at 2.10 and 2 at 2.11 Å) [FeO₆ octahedron, angles 81 to 99°]. W has 6 O (2 at 1.82, 2 at 1.93 and 2 at 2.13 Å) [WO₆ octahedron, uneven bonds, angles 77 to 103°]. O1 has 1 W at 1.82 Å and 2 Fe at 2.10 and 2.11 Å. O2 has 2 W at 1.93 and 2.13 Å and 1 Fe at 2.09 Å. The shortest Fe–Fe distance is 3.03 Å, W–W 3.19 Å and Fe–W 3.56 Å.", "Formation energy: −1.768 eV per atom, from ferromagnetic bcc Fe (space group Im-3m), bcc W (space group Im-3m) and O₂ molecules.", "Magnetism: antiferromagnetic, with no net moment. Spins are parallel out to 3.03 Å, and opposed in half of the Fe–Fe pairs at 4.72 Å and in none at 4.98 Å. The spins form alternating (100) layers, 4.7 Å apart. The moments within atomic spheres, whose radii are about 0.4 of each atom's shortest bond and so grow with it, are Fe ±3.32, O1 ±0.05 μB.", "This is the lowest state found from 13 collinear starts. On the structure relaxed from parallel spins, rougher runs with fewer k-points give the states these energies in meV per Fe, by the share of Fe–Fe pairs that are opposed: this order (none at 3.05 Å, none at 4.69 Å and all at 4.72 Å), −15.2; none at 3.05 Å, all at 4.69 Å and all at 4.72 Å, −7.3; none at 3.05 Å, all at 4.69 Å and none at 4.72 Å, −6.0; parallel, 0; all at 3.05 Å, all at 4.69 Å and none at 4.72 Å, +73. With each relaxed and with the full k-points, this state lies 15.7 meV per Fe below parallel spins. The list leaves out further states, from +31 up.", "Band gap (PBE): 0.08 eV, direct. That is in the zone of the magnetic cell, which is twice as large as the crystal's primitive cell and folds its bands."]}, "run_times": {"this_calculation": ["VASP, PBE single point, 9 runs (12 atoms): from 37 s (36 k-points, spin-polarised, light settings) to 8.8 min (360 k-points, spin-polarised) on 16 vCPUs, summing to 25 min.", "VASP, PBE single point, 12 runs (24 atoms, spin-polarised): from 2.1 min (54 k-points, light settings) to 13 min (180 k-points) on 32 vCPUs, summing to 56 min.", "The learned potential PET-OMat, finite-difference Hessian to precondition DFT's relaxation, 5 runs: from 8 s (12 atoms) to 11 s (24 atoms) on 4 vCPUs (AMD EPYC), summing to 47 s.", "VASP, PBE relaxation, 3 runs (12 atoms): from 2.8 min (160 k-points, 2 steps) to 11 min (144 k-points, spin-polarised, 3 steps) on 16 vCPUs, summing to 21 min.", "VASP, PBE relaxation, 2 runs (24 atoms, spin-polarised): 10 min (72 k-points, 3 steps) and 27 min (90 k-points, 6 steps) on 32 vCPUs (AMD EPYC).", "VASP, PBE single point with band energies (24 atoms, 180 k-points, bands at 207 k-points, spin-polarised): 33 min on 32 vCPUs (Intel Xeon).", "Together these used 80 vCPU-hours."]}}